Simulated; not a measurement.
{"formula": "Y2Mg3In3", "space_group": "Pmmm", "property": "plasma frequency and Fermi velocity", "method": {"name": "r²SCAN", "program": "The DFT code and BoltzTraP2 26.3.1", "known_error": "In our tests on 28 metals, its plasma frequencies missed the measured ones by 13% in the median and were mostly too high, most of all in the magnets Fe and FeSn, at 1.7 and 2.6 times the measured."}, "notes": ["BoltzTraP2 interpolated the bands from 3360 irreducible k-points. The sums over the Fermi surface are at 300 K, without spin–orbit coupling. The plasma frequency is Drude's, unscreened. All electrons are taken to have one mean free path λ, which isn't calculated. Correlations that make electrons heavier are left out."], "structure": {"cell": {"a": 4.59, "b": 4.679, "c": 8.991}, "sites": [["Y", "2q", 0, 0, 0.2531], ["Mg", "1e", 0, 0.5, 0], ["Mg", "2t", 0.5, 0.5, 0.2494], ["In", "1b", 0.5, 0, 0], ["In", "1d", 0.5, 0, 0.5], ["In", "1g", 0, 0.5, 0.5]], "relaxed_in": "r²SCAN", "starting_structure": "a calculated one from the Alexandria database"}, "values": {"plasma_frequency_eV": 4.35, "rms_fermi_velocity_1e5_m_per_s": 6.52, "resistivity_times_mean_free_path_1e-16_ohm_m2": 18.0, "lowest_plasma_frequency_eV": 4.22, "highest_plasma_frequency_eV": 4.46, "resistivity_times_mean_free_path_along_best_axis_1e-16_ohm_m2": 17.0, "resistivity_times_mean_free_path_along_worst_axis_1e-16_ohm_m2": 18.8}, "ground_state": {"method": "r²SCAN", "program": "dft", "energy_above_hull_meV_per_atom": 24, "magnetic_order": "none"}, "notes_on_the_results": {"notes": ["The plasma frequency is 4.46 eV along a, 4.38 along b and 4.22 along c, with a root mean square of 4.35. On their own k-mesh, these sums have 0.41 states per eV and atom at the Fermi level.", "The resistivity times λ is 17.0 × 10⁻¹⁶ Ω m² along a, 18.4 along b and 18.8 along c, with a harmonic mean of 18.0."]}, "run_times": {"this_property": ["r²SCAN single point with band energies (8 atoms, 216 k-points, bands at 80 k-points): 18 s on 4 vCPUs (AMD EPYC).", "r²SCAN single point with band energies, 9 runs (8 atoms, 216 k-points): from 10 s (bands at 183 k-points) to 26 s (bands at 1,680 k-points) on 16 vCPUs (AMD EPYC), summing to 2.4 min.", "BoltzTraP2, band interpolation and Boltzmann transport, 4 runs (8 atoms): from 6 s (7 bands, 80 irreducible k-points) to 13 s (8 bands, 1,226 irreducible k-points) on 4 vCPUs (Intel Xeon), summing to 35 s.", "BoltzTraP2, band interpolation and Boltzmann transport (8 atoms, 8 bands, 3,360 irreducible k-points): 55 s on 32 vCPUs (AMD EPYC).", "Together these used 72 vCPU-minutes."]}}